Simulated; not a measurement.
{"formula": "BaMg2Sb2", "space_group": "P-3m1", "property": "point defect", "of": {"defect": "La on Ba's site"}, "method": {"name": "r²SCAN+rVV10 supercell at one k-point, searched from several starting structures in PBEsol, corrected for its size, and set against HSE06's band edges", "program": "VASP 6.6.1, with our DFT code for the band edges and the permittivity, and pydefect 0.10.1 for the correction"}, "notes": ["Charges from +1 to −1 were calculated, in a supercell of 50 atoms whose images lie 11.6 Å apart. There, at one mean-value k-point, away from Γ, VASP relaxed ten defect structures with PBEsol, and then, with r²SCAN+rVV10, the best at each charge that the defect held. A relaxation stops, often at its first step in the second functional, once it is predicted to gain under 4 meV more in the first or 8 meV in the second, and that gain is counted. One that runs out of steps may have up to 50 meV left. The size correction (after Kumagai and Oba) uses a static permittivity of 13.7 to 15.5 by axis.", "Only the nearest neighbours are listed, so longer bonds may be left out.", "The remaining notes are on the crystal's structure and ground state.", "Without spin–orbit coupling, a narrow gap in r²SCAN+rVV10 of a compound of Sb, Te, Hg or Tl can be too wide as well as too narrow.", "With spin–orbit coupling a gap in r²SCAN+rVV10 is usually too narrow, so it needn't be nearer the real one than the gap without."], "caution": "Some of these results are doubtful; see the notes after them.", "structure": {"cell": {"a": 4.773, "c": 8.145}, "sites": [["Ba", "1a", 0, 0, 0], ["Mg", "2d", "1/3", "2/3", 0.3764], ["Sb", "2d", "1/3", "2/3", 0.7316]], "relaxed_in": "r²SCAN+rVV10", "starting_structure": "a measured one from the Crystallography Open Database"}, "values": {"host_band_gap_eV": 1.36, "stable_charges": [1, 0], "transition_levels": [{"charges": "+1/0", "above_valence_band_eV": 1.34, "below_conduction_band_eV": 0.02, "kind": "shallow donor"}], "formation_energy_with_fermi_level_at_valence_band_top_eV": {"+1": -1.02, "0": 0.32}, "formation_energy_with_fermi_level_in_mid_gap_eV": -0.34, "growth_for_these_energies": {"favours_the_defect": "most", "chemical_potentials_from_elements_at_0_K_eV": {"La": -1.8, "Ba": -2.32}, "in_equilibrium_with": ["solid LaMg₂Sb₂ from Alexandria"]}}, "ground_state": {"method": "r²SCAN+rVV10", "program": "our DFT code", "energy_above_hull_meV_per_atom": 0, "magnetic_order": "none"}, "notes_on_the_results": {"notes": ["Aligned by the mean electrostatic potential, HSE06's valence-band top lies 0.17 eV below r²SCAN+rVV10's, and its conduction-band bottom 0.09 eV above r²SCAN+rVV10's, whose gap is 1.10 eV with the supercell's settings. These values leave out spin–orbit coupling, which narrows the ground state's gap by 0.21 eV. Unless it is said below, a deep level stays put while those edges move, so its depth changes by that edge's shift.", "The level (+1/0) is shallow: no deeper state of its electron was found by a search that began in PBEsol, and a hydrogen-like model with a calculated band mass of 0.34 free-electron masses binds it by roughly 0.023 eV.", "At a charge of +1, it has 6 Sb at 3.38 Å and 6 Mg at 4.12 Å, where Ba had 6 Sb at 3.52 Å and 6 Mg at 4.12 Å.", "Where La has a partly filled d or f shell, its levels are less sure, since r²SCAN misplaces such a shell. At a charge of −1 the extra electrons spread widely from each of the search's usual starting structures that settled in PBEsol, whose conduction band lies too low. So four distorted starting structures were relaxed again at a k-point where that band lies 0.23 eV higher. None gave a settled structure with those electrons localised in the gap. A DX centre isn't ruled out.", "With the Fermi level less than 1.02 eV above the valence-band top its energy is below zero, so it would form until it had pushed the Fermi level back.", "The remaining notes are on the crystal's structure and ground state.", "Learned potentials relaxed some other structures of this formula and put them higher, and DFT didn't calculate them, so one may still be lower."], "on_the_method": {"known_error": "Twenty donors' levels were 0.15 eV from measured ones on average, but the seven deeper than 0.1 eV were 0.4 off and the worst 1.4; formation energies were 0.5 eV off for Schottky and Frenkel pairs, nearly all in halides, and a like calculation of neutral oxygen vacancies was 0.8 eV off."}}, "run_times": {"this_property": ["Our DFT code, r²SCAN single point, 2 runs (5 atoms): 6 s (75 k-points) and 9 s (288 k-points) on 4 vCPUs.", "Our DFT code, r²SCAN single point with band energies, 3 runs (5 atoms, 75 k-points): from 7 s (bands at 18 k-points) to 12 s (bands at 68 k-points) on 4 vCPUs (AMD EPYC), summing to 30 s.", "Our DFT code, HSE06 single point with band energies (5 atoms, 144 k-points, bands at 2 k-points): 50 s on 16 vCPUs (AMD EPYC).", "Our DFT code, r²SCAN single point with band energies (5 atoms, 144 k-points, bands at 4 k-points): 7 s on 4 vCPUs (AMD EPYC).", "Our DFT code, r²SCAN DFPT Γ-point phonons, permittivity and Born charges with their ground state (5 atoms, 144 k-points, 405-point k-mesh for the density and further k-points of its own for the field's response): 33 s on 16 vCPUs (AMD EPYC).", "pydefect, finite-size charge corrections, 9 runs: 2 to 3 s each on 4 vCPUs (AMD EPYC), summing to 23 s.", "Its runs, timed or not, include those on the perfect crystal, and any on an element, but not those behind its hull of competing phases."]}}